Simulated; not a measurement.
{"formula": "Ba2AlNbO6", "space_group": "Fm-3m", "property": "infrared spectrum", "method": {"name": "r²SCAN, from the harmonic vibrations at Γ and the Born charges", "program": "dft", "known_error": "In our tests of r²SCAN on 200 measured infrared and Raman lines of 41 crystals, half of the frequencies were within 1.6% and nine in ten within 7%, soft ones worst, but no intensity was compared with a measurement."}, "notes": ["By symmetry, the optical modes are A1g + Eg + 2T2g, seen in Raman spectra alone; 4T1u, seen in infrared spectra alone; and T1g + T2u, seen in neither.", "Only a few kinds of bond are examined in naming a mode's motion, so it may also stretch others.", "The lines are at their harmonic, transverse frequencies. Stability away from Γ wasn't calculated. Intensities are areas, averaged over directions and for a mole of the formula as it's written. A relative one has the largest as 100, and is null where symmetry forbids the line. Only the main shares of the kinetic energy are given.", "The remaining notes are on the crystal's structure and ground state.", "In a wide-gap oxide of Ti, V, Nb, Ta, Mo or W, the gap in r²SCAN is typically 0 to 15% below the measured edge of absorption, by our tests."], "values": {"infrared_active_lines": 4, "strongest_line_cm-1": 269, "its_intensity_km_per_mol": 10432, "total_intensity_km_per_mol": 12100, "highest_polar_longitudinal_frequency_cm-1": 675, "lines": [{"frequency_cm-1": 139, "symmetry": "T2g", "relative_intensity": null, "raman_active": true, "kinetic_energy": "Ba 100%"}, {"frequency_cm-1": 178, "symmetry": "T1u", "relative_intensity": 9, "raman_active": false, "kinetic_energy": "Ba 44%, O 27%, Nb 24%"}, {"frequency_cm-1": 207, "symmetry": "T1g", "relative_intensity": null, "raman_active": false, "kinetic_energy": "O 100%"}, {"frequency_cm-1": 269, "symmetry": "T1u", "relative_intensity": 100, "raman_active": false, "kinetic_energy": "O 50%, Al 28%, Nb 23%", "motion": "stretches Al–O and Nb–O"}, {"frequency_cm-1": 322, "symmetry": "T2u", "relative_intensity": null, "raman_active": false, "kinetic_energy": "O 100%"}, {"frequency_cm-1": 371, "symmetry": "T1u", "relative_intensity": 0, "raman_active": false, "kinetic_energy": "Al 55%, Nb 31%", "motion": "stretches Al–O"}, {"frequency_cm-1": 441, "symmetry": "Eg", "relative_intensity": null, "raman_active": true, "kinetic_energy": "O 100%", "motion": "stretches Nb–O and Al–O"}, {"frequency_cm-1": 449, "symmetry": "T2g", "relative_intensity": null, "raman_active": true, "kinetic_energy": "O 100%"}, {"frequency_cm-1": 556, "symmetry": "T1u", "relative_intensity": 6, "raman_active": false, "kinetic_energy": "O 90%", "motion": "stretches Nb–O"}, {"frequency_cm-1": 761, "symmetry": "A1g", "relative_intensity": null, "raman_active": true, "kinetic_energy": "O 100%", "motion": "stretches Nb–O and Al–O"}]}, "structure": {"cell": {"a": 7.976}, "sites": [["Ba", "8c", 0.25, 0.25, 0.25], ["Al", "4a", 0, 0, 0], ["Nb", "4b", 0.5, 0.5, 0.5], ["O", "24e", 0.2476, 0, 0]], "relaxed_in": "r²SCAN", "starting_structure": "a calculated one from the Alexandria database"}, "ground_state": {"method": "r²SCAN", "program": "dft", "energy_above_hull_meV_per_atom": 10, "magnetic_order": "none"}, "notes_on_the_results": {"notes": ["The Born charges, as means over directions and each element's atoms, are 2.79 for Ba, 4.24 for Al, 6.21 for Nb and −2.67 for O. A line's dipole needn't follow from the mean Born charges, since their principal values run from −3.87 to −2.07 for O. A flat surface's strongest phonon polariton, at which the permittivity is −1, lies at 633 cm⁻¹."]}, "run_times": {"this_property": ["r²SCAN DFPT Γ-point phonons, permittivity and Born charges with their ground state (10 atoms, 4×4×4 k-mesh, further k-points of its own for the field's response): 22 s on 4 vCPUs (AMD EPYC)."]}}